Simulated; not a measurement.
{"formula": "Ca2RuH6", "space_group": "Fm-3m", "property": "phonon spectrum", "method": {"name": "harmonic phonons by finite displacements in r²SCAN", "program": "The DFT code for the forces and phonopy 4.13 for the interpolation, with our own scripts for the force constants and sums", "known_error": "In our tests of r²SCAN on insulators without moments, the highest optical frequency at Γ, without any longitudinal shift, was typically 1.3% from the measured one (91 crystals) and the entropy at 298 K 1.2% (62), with nine in ten within about 6 and 4%, but one soft polar mode was 30% too low."}, "notes": ["The force constants are from frozen waves at 8 distinct wavevectors, on a superlattice that is at least 20 Å across.", "The LO–TO splitting is from Born charges and ε∞ found by perturbation theory with r²SCAN.", "The sums over the modes are given whether or not the crystal survives to each temperature, and leave out anharmonicity and thermal expansion.", "An instability between the calculated wavevectors could be missed, as could a weak one to a uniform strain.", "The Debye temperature is that of a Debye spectrum with the same mean frequency, and can lie far from the usual one, which rests on the sound waves.", "The dispersion's lines are in the reciprocal axes of the conventional cell, and run from Γ up to the wave that doubles the primitive cell. At ζ = 0 the longitudinal modes have their shift for that direction.", "The remaining notes are on the crystal's structure and ground state.", "The gap in r²SCAN is typically 20 to 30% too narrow, by our tests."], "values": {"has_imaginary_modes": false, "highest_frequency_cm-1": 1860, "optical_frequencies_at_gamma_cm-1": [185, 185, 185, 203, 203, 203, 460, 460, 460, 837, 837, 837, 837, 837, 837, 886, 886, 886, 1593, 1593, 1593, 1821, 1821, 1859], "frequencies_at_zone_boundary_cm-1": {"L": [109, 109, 175, 181, 181, 193, 193, 209, 230, 501, 512, 512, 823, 823, 824, 839, 839, 845, 873, 873, 888, 1549, 1549, 1674, 1835, 1835, 1847], "X": [133, 133, 136, 144, 144, 194, 220, 220, 282, 473, 545, 545, 812, 812, 832, 835, 835, 850, 867, 876, 876, 1589, 1589, 1592, 1822, 1838, 1860]}, "dispersion_cm-1": {"(ζ, 0, 0)": {"ζ = 0": [0, 0, 0, 185, 185, 203, 203, 203, 285, 460, 460, 460, 837, 837, 837, 837, 837, 837, 886, 886, 886, 1593, 1593, 1647, 1821, 1821, 1859], "ζ = 1/2": [78, 78, 133, 173, 174, 174, 212, 212, 284, 467, 503, 503, 822, 822, 834, 839, 839, 843, 877, 881, 881, 1591, 1591, 1618, 1822, 1840, 1852], "ζ = 1": [133, 133, 136, 144, 144, 194, 220, 220, 282, 473, 545, 545, 812, 812, 832, 835, 835, 850, 867, 876, 876, 1589, 1589, 1592, 1822, 1838, 1860]}, "(ζ, ζ, 0)": {"ζ = 0": [0, 0, 0, 185, 185, 203, 203, 203, 285, 460, 460, 460, 837, 837, 837, 837, 837, 837, 886, 886, 886, 1593, 1593, 1647, 1821, 1821, 1859], "ζ = 1/2": [108, 112, 157, 170, 172, 184, 198, 217, 257, 503, 508, 508, 821, 829, 831, 832, 839, 841, 871, 877, 883, 1549, 1591, 1640, 1835, 1837, 1846], "ζ = 1": [133, 133, 136, 144, 144, 194, 220, 220, 282, 473, 545, 545, 812, 812, 832, 835, 835, 850, 867, 876, 876, 1589, 1589, 1592, 1822, 1838, 1860]}, "(ζ, ζ, ζ)": {"ζ = 0": [0, 0, 0, 185, 185, 203, 203, 203, 285, 460, 460, 460, 837, 837, 837, 837, 837, 837, 886, 886, 886, 1593, 1593, 1647, 1821, 1821, 1859], "ζ = 1/4": [72, 72, 112, 184, 184, 198, 198, 202, 267, 480, 485, 485, 828, 828, 831, 841, 841, 841, 879, 879, 887, 1571, 1571, 1661, 1828, 1828, 1853], "ζ = 1/2": [109, 109, 175, 181, 181, 193, 193, 209, 230, 501, 512, 512, 823, 823, 824, 839, 839, 845, 873, 873, 888, 1549, 1549, 1674, 1835, 1835, 1847]}}, "density_of_states": {"bin_width_cm-1": 100, "percent_of_modes": [2, 22, 10, 0, 4, 7, 0, 0, 33, 0, 0, 0, 0, 0, 0, 8, 4, 0, 11]}, "mean_frequency_cm-1": 778, "mean_frequency_by_element_cm-1": {"Ca": 187, "Ru": 190, "H": 1073}, "debye_temperature_of_the_mean_frequency_K": 1493, "widest_gap_cm-1": 661, "branch_groups": [{"branches": 9, "range_cm-1": [0, 285], "kinetic_energy_percent": {"Ca": 66, "Ru": 32}}, {"branches": 3, "range_cm-1": [460, 545], "kinetic_energy_percent": {"H": 100}}, {"branches": 6, "range_cm-1": [812, 850], "kinetic_energy_percent": {"H": 100}}, {"branches": 3, "range_cm-1": [867, 888], "kinetic_energy_percent": {"H": 98}}, {"branches": 3, "range_cm-1": [1549, 1674], "kinetic_energy_percent": {"H": 98}}, {"branches": 3, "range_cm-1": [1821, 1860], "kinetic_energy_percent": {"H": 100}}], "zero_point_energy_meV_per_atom": 144.7, "vibrational_free_energy_meV_per_atom": {"50 K": 145, "100 K": 144, "200 K": 138, "298 K": 128, "600 K": 73, "1000 K": -44}, "vibrational_entropy_J_per_K_mol_atoms": {"50 K": 0.7, "100 K": 3.0, "200 K": 7.9, "298 K": 12.0, "600 K": 22.6, "1000 K": 32.9}, "isochoric_heat_capacity_J_per_K_mol_atoms": {"50 K": 1.8, "100 K": 5.2, "200 K": 9.0, "298 K": 12.1, "600 K": 18.2, "1000 K": 21.7}, "isochoric_specific_heat_at_298_K_J_per_g_K": 0.579, "mean_on_site_force_constant_N_per_m": {"Ca": 90, "Ru": 484, "H": 82}, "rms_displacement_along_one_axis_at_298_K_Å": {"Ca": 0.088, "Ru": 0.069, "H": 0.155}, "rms_displacement_along_one_axis_at_0_K_Å": {"Ca": 0.05, "Ru": 0.035, "H": 0.14}}, "structure": {"cell": {"a": 7.186}, "sites": [["Ca", "8c", 0.25, 0.25, 0.25], ["Ru", "4a", 0, 0, 0], ["H", "24e", 0.237, 0, 0]], "relaxed_in": "r²SCAN", "starting_structure": "a calculated one from the Materials Project"}, "ground_state": {"method": "r²SCAN", "program": "dft", "energy_above_hull_meV_per_atom": 0, "magnetic_order": "none"}, "notes_on_the_results": {"notes": ["The optical frequencies at Γ are without the shift of the longitudinal modes, which takes none above the highest.", "The zone's boundary is listed only where a wave doubles the cell. The softest mode there has 73% of its kinetic energy on Ru and 24% on Ca, and moves the atoms mostly across the wavevector. Ru moves furthest."]}, "run_times": {"this_property": ["r²SCAN single point, 5 runs (9 atoms, 256 k-points): 7 to 18 s each on 4 vCPUs (AMD EPYC), summing to 75 s.", "r²SCAN single point, 31 runs: from 7 s (18 atoms, 128 k-points) to 21 s (36 atoms, 64 k-points) on 16 vCPUs, summing to 7.3 min.", "r²SCAN DFPT permittivity and Born charges with their ground state (9 atoms, 6×6×6 k-mesh, further k-points of its own for the field's response): 11 s on 4 vCPUs (AMD EPYC).", "phonopy, phonon spectrum and thermal properties from given force constants (9 atoms): 3 s on 4 vCPUs (AMD EPYC).", "phonopy, phonon density of states from given force constants (9 atoms): 3 s on 4 vCPUs (AMD EPYC).", "phonopy, phonon dispersion from given force constants (9 atoms): 2 s on 4 vCPUs (AMD EPYC).", "Together these used 2.1 vCPU-hours."]}}